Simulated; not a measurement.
{"formula": "Ag(O2)F", "space_group": "C222_1", "property": "orbital make-up of the electronic states", "method": {"name": "r²SCAN, with Löwdin's projections of the states", "program": "our DFT code", "known_error": "In our tests on 61 crystals, our DFT code and VASP agreed within 0.05 eV on a centre and 1 point on a share nine times in ten, but another choice of orbitals often changes a share by 10 to 60% of itself, and typically moves a centre by 0.1 eV, or by 0.3 for an early metal's d and 0.7 for a metal's p."}, "notes": ["Our DFT code projects the states on free atoms' orbitals, made orthogonal by Löwdin's method, and our own script averages over energy, so counts and shares are approximate.", "A shell's centre is the mean energy of the middle 80% of its filled states, over all its element's atoms, and its marks are the means around their 10% and 90% points. Its count includes its share of the bonds, so a formally empty shell has one too.", "What a shell has below the lowest energy that is counted, as in the 2s bands of N, O and F, is left out, so its count can be short.", "Energies are from the valence-band top, and states are counted down to −12 eV. A shell may have gaps between its marks, so its centre is a mean and needn't be a level. Weight in a distant band can pull a mark far out, and the centre too.", "The shares of the highest filled and the lowest empty state are means over any states that are degenerate with them. Those within 0.3 eV can differ, since a flatter band nearby can outweigh that state.", "The rest of the states lies in shells that aren't named, such as most elements' outer s, or in no orbital, as between the atoms. Most metals' empty p shells aren't projected on, so their neighbours' counts and shares take in part of that weight.", "The remaining notes are on the crystal's structure and ground state.", "Where the moments lie on non-metals, the gap in r²SCAN can be far narrower than a hybrid functional's.", "r²SCAN can choose the wrong magnetic order, or give one to a crystal that really has none."], "caution": "The crystal's structure or ground state is in some doubt; see the notes after the results.", "values": {"filled_shells": {"Ag 4d": {"electrons_per_atom": 9.7, "centre_eV": -1.59, "lower_mark_eV": -3.7, "upper_mark_eV": -0.3}, "O 2p": {"electrons_per_atom": 3.9, "centre_eV": -5.8, "lower_mark_eV": -8.4, "upper_mark_eV": -1.1}, "F 2p": {"electrons_per_atom": 5.7, "centre_eV": -3.0, "lower_mark_eV": -4.2, "upper_mark_eV": -0.4}}, "shares_within_0.3_eV_of_the_valence_band_top_percent": {"Ag 4d": 56, "F 2p": 31, "O 2p": 11, "the rest": 1}, "shares_within_0.3_eV_of_the_conduction_band_bottom_percent": {"O 2p": 81, "Ag 4d": 13, "F 2p": 3, "the rest": 3}, "shares_of_the_highest_filled_state_percent": {"Ag 4d": 58, "F 2p": 36, "O 2p": 5, "the rest": 1}, "shares_of_the_lowest_empty_state_percent": {"O 2p": 76, "Ag 4d": 15, "F 2p": 4, "the rest": 6}}, "structure": {"cell": {"a": 4.325, "b": 12.856, "c": 4.155}, "sites": [["Ag", "4b", 0, 0.1715, 0.25], ["O", "8c", 0.242, 0.0458, 0.546], ["F", "4b", 0, 0.7463, 0.25]], "relaxed_in": "r²SCAN", "starting_structure": "a calculated one from the Open Quantum Materials Database"}, "ground_state": {"method": "r²SCAN", "program": "our DFT code", "energy_above_hull_meV_per_atom": 69, "magnetic_order": "antiferromagnetic"}, "notes_on_the_results": {"notes": ["The remaining notes are on the crystal's structure and ground state.", "The crystal's relaxation began in space group P2_1 with 8 atoms in the primitive cell, and ended within 0.03 Å of the higher symmetry of space group C222_1.", "Only estimates put some other structures of this formula higher, so one may still be lower. They rest partly on a stored DFT result in our DFT code's r²SCAN+D3, shifted by a fit to the scale of our DFT code's r²SCAN, and partly on a structure that a learned potential relaxed, and DFT didn't."]}, "run_times": {"this_property": ["Our DFT code, r²SCAN single point with density of states (8 atoms, 144 k-points, 1,638-point k-mesh for the density of states, spin-polarised): 81 s on 16 vCPUs (Intel Xeon)."]}}